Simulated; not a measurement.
{"formula": "TlBa2BiS5", "space_group": "Cmc2_1", "property": "refractive index and optical absorption", "method": {"name": "r²SCAN+rVV10 by independent particles, moved to HSE06's gap, without excitons, local fields, phonons or spin–orbit coupling", "program": "dft", "known_error": "In our tests on 54 crystals with direct gaps over 1.2 eV, it missed the refractive index measured below the gap by 3% on average, while Abbe numbers were about a quarter too high, and absorption near the edge was often only half the measured."}, "notes": ["If p, d or f levels of Tl and Bi form a band edge, spin–orbit coupling mixes them, which can brighten a weak or forbidden transition, though not one that parity forbids, and can shrink the spread between polarisations.", "The onsets share the error of HSE06's gap. In our tests on 150 semiconductors to which it gave 1 to 4 eV, HSE06 missed the measured gap by 0.3 eV on average, and was up to about 1 eV too narrow in ionic ones.", "The remaining notes are on the crystal's structure and ground state.", "Without spin–orbit coupling, a narrow gap in r²SCAN+rVV10 of a compound of Sb, Te, Hg or Tl can be too wide as well as too narrow."], "structure": {"cell": {"a": 4.199, "b": 18.336, "c": 12.783}, "sites": [["Tl", "4a", 0, 0.0519, 0], ["Ba", "4a", 0, 0.3679, 0.1375], ["Ba", "4a", 0, 0.3857, 0.7599], ["Bi", "4a", 0, 0.283, 0.428], ["S", "4a", 0, 0.0056, 0.6756], ["S", "4a", 0, 0.1422, 0.4463], ["S", "4a", 0, 0.1871, 0.0819], ["S", "4a", 0, 0.2147, 0.7848], ["S", "4a", 0, 0.4549, 0.3861]], "relaxed_in": "r²SCAN+rVV10", "starting_structure": "a calculated one from the Alexandria database"}, "values": {"refractive_index_at_long_wavelengths": 2.68, "electronic_permittivity": 7.18, "refractive_index_at_589_nm": 3.02, "refractive_index_at_589_nm_by_polarisation": {"along a": 3.16, "along b": 2.78, "along c": 3.12}, "birefringence_at_long_wavelengths": 0.189, "birefringence_at_589_nm": 0.375, "abbe_number": null, "onset_of_direct_absorption_at_1_per_μm_eV": 1.79, "onset_above_band_gap_eV": 0.56, "onset_of_direct_absorption_at_10_per_μm_eV": 2.69, "direct_absorption_at_589_nm_per_μm": 5.0, "efficiency_of_an_ideal_solar_cell_0.5_μm_thick_by_direct_absorption_percent": 17.4}, "ground_state": {"method": "r²SCAN+rVV10", "program": "dft", "energy_above_hull_meV_per_atom": 0, "magnetic_order": "none"}, "notes_on_the_results": {"notes": ["Every transition is moved up by 0.53 eV, which makes the least direct gap 1.68 eV, as in HSE06. The band gap in HSE06 is 1.23 eV, and without phonons nothing is absorbed between the two.", "The transition across r²SCAN+rVV10's least direct gap, at Γ, is weak: its Kane energy 2|p|²/m is 0.91 eV, as a mean over polarisations (0.00 along a, 2.7 along b and 0.00 along c). The first transition at that point whose mean Kane energy is 1 eV or more lies 0.13 eV higher.", "Some polarisation reaches 1 per μm at 1.70 eV, and at 1.84 eV all of them do, a spread of 0.14 eV. By axis, it is first reached at 1.80 eV along a, 1.70 eV along b and 1.84 eV along c.", "Up to 9 eV, the mean ε₂, smoothed by 0.1 eV, has peaks of 12 at 4.9 eV and 7.3 at 7.0 eV.", "Light of 589 nm lies above the direct gap, so the index there is the real part of a complex one, which we haven't tested and which can change fast with the wavelength. The mean index doesn't rise from 656 nm to 486, where it is 3.03 and 2.99, so it has no Abbe number.", "Sunlight (AM1.5G) offers 38.7 mA/cm² above the band gap of 1.23 eV, of which a film 500 nm thick on a mirror, with no reflection at its front, absorbs 20.6 by direct transitions. With only the radiative loss of a perfect absorber with that gap, a film's efficiency would be 17.4%. With so indirect a gap a real film also absorbs with a phonon's help, as silicon does, and could be far more efficient."]}, "run_times": {"this_property": ["HSE06 single point with band energies (18 atoms, 60 k-points, bands at 4 k-points): 86 s on 32 vCPUs (Intel Xeon).", "r²SCAN+rVV10 single point with independent-particle optics (18 atoms, 80 k-points, 186 bands, k·p interpolation between the k-points): 35 s on 16 vCPUs (AMD EPYC).", "r²SCAN+rVV10 single point with independent-particle optics (18 atoms, 80 k-points, 1 k-point for the optics, 48 empty bands): 41 s on 16 vCPUs (Intel Xeon).", "Together these used 66 vCPU-minutes."]}}